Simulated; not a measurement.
{"formula": "Ca2Pt2AlSn3", "space_group": "Cm", "property": "orbital make-up of the electronic states", "method": {"name": "r²SCAN, with Löwdin's projections of the states", "program": "our DFT code", "known_error": "In our tests on 61 crystals, our DFT code and VASP agreed within 0.05 eV on a centre and 1 point on a share nine times in ten, but another choice of orbitals often changes a share by 10 to 60% of itself, and typically moves a centre by 0.1 eV, or by 0.3 for an early metal's d and 0.7 for a metal's p."}, "notes": ["Our DFT code projects the states on free atoms' orbitals, made orthogonal by Löwdin's method, and our own script averages over energy, so counts and shares are approximate.", "A shell's centre is the mean energy of the middle 80% of its filled states, over all its element's atoms, and its marks are the means around their 10% and 90% points. Its count includes its share of the bonds, so a formally empty shell has one too.", "Energies are from the Fermi level, and states are counted down to −12 eV, or −17 for Al 3p, Sn 5s and Sn 5p. A shell may have gaps between its marks, so its centre is a mean and needn't be a level. Weight in a distant band can pull a mark far out, and the centre too.", "Densities of states are of both spins, and are converged to about 5%, except beside narrow peaks and in dips. Those at the Fermi level are averaged over about 0.1 eV, so beside a steep edge they take in its tail.", "The rest of the states lies in shells that aren't named, such as most elements' outer s, or in no orbital, as between the atoms. Most metals' empty p shells aren't projected on, so their neighbours' counts and shares take in part of that weight.", "The empty d shell of Ca is projected on for the shares, and not for the counts.", "The d shell of Ca is wide enough to take in part of the neighbours' states, so its weight at the Fermi level can be too high.", "These states are calculated without spin–orbit coupling, which would split Pt 5d and Sn 5p."], "structure": {"cell": {"a": 10.893, "b": 4.349, "c": 7.412, "beta": 89.62}, "sites": [["Ca", "2a", 0, 0, 0], ["Ca", "2a", 0.1357, 0, 0.5195], ["Pt", "2a", 0.2706, 0, 0.9869], ["Pt", "2a", 0.8486, 0, 0.5037], ["Al", "2a", 0.7323, 0, 0.8055], ["Sn", "2a", 0.4207, 0, 0.2935], ["Sn", "2a", 0.4301, 0, 0.7038], ["Sn", "2a", 0.7012, 0, 0.1995]], "relaxed_in": "r²SCAN", "starting_structure": "a calculated one from the Open Quantum Materials Database"}, "values": {"filled_shells": {"Pt 5d": {"electrons_per_atom": 9.1, "centre_eV": -3.96, "lower_mark_eV": -5.4, "upper_mark_eV": -2.4}, "Al 3p": {"electrons_per_atom": 2.4, "centre_eV": -3.47, "lower_mark_eV": -8.0, "upper_mark_eV": -0.8}, "Sn 5s": {"electrons_per_atom": 1.5, "centre_eV": -7.79, "lower_mark_eV": -10.2, "upper_mark_eV": -2.5}, "Sn 5p": {"electrons_per_atom": 3.0, "centre_eV": -3.37, "lower_mark_eV": -7.0, "upper_mark_eV": -0.8}}, "states_at_the_fermi_level_per_eV_per_atom": 0.28, "mean_states_per_eV_per_atom_in_ranges_from_the_fermi_level": {"−1.5 to 0 eV": 0.36, "−0.3 to 0 eV": 0.29, "0 to 0.3 eV": 0.27, "0 to 1.5 eV": 0.35}, "shares_at_the_fermi_level_percent": {"Sn 5p": 35, "Ca 3d": 21, "Pt 5d": 14, "Al 3p": 10, "Sn 5s": 8, "the rest": 13}, "states_at_the_fermi_level_per_eV_per_atom_of_its_element": {"Ca 3d": 0.23, "Pt 5d": 0.15, "Al 3p": 0.21, "Sn 5s": 0.062, "Sn 5p": 0.26}}, "ground_state": {"method": "r²SCAN", "program": "our DFT code", "energy_above_hull_meV_per_atom": 42, "magnetic_order": "none"}, "notes_on_the_results": {"notes": ["Within 1.5 eV of the Fermi level the density of states, per eV and atom and averaged over about 0.1 eV, is highest (0.53) at +1.40 eV. Within 1.5 eV of the Fermi level it is lowest (0.26) at +0.05 eV."]}, "run_times": {"this_property": ["Our DFT code, r²SCAN single point with density of states, 2 runs (8 atoms, 405 k-points, 2,304-point k-mesh for the density of states): 65 to 71 s each on 16 vCPUs (AMD EPYC).", "Of these, the runs added for the analysis of the shells (methods run: r²SCAN) used 17 vCPU-minutes.", "Of these, the runs added for the analysis of the Fermi level (methods run: r²SCAN) used 19 vCPU-minutes.", "A calculation may also rest on runs that weren't added for it."]}}